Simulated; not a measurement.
{"series": "Y on Ga in β-Ga₂O₃", "what_changes": "the dopant's concentration, and with it the shape of its ordered array", "about": "These values are gathered from the members' own records, and the series may have further members that aren't given here. A pair of members is compared in the methods that have both. The methods disagree on it if two put it in opposite orders, each by more than any stated margin, and it's otherwise too close to tell if one is within that margin. Signs are counted likewise. A percentage is null where the mean size is within the margin. Agreement between methods doesn't show that they're right.", "quantities": [{"quantity": "free electrons for each dopant, with holes negative", "methods_and_checks": ["Plane-wave PAW calculations in VASP 6.6.1 (our patched build) of ordered supercells with the undoped lattice, on r²SCAN's structures (with rVV10 in a layered host), with no spin–orbit coupling. Our own script unfolds their bands onto the host's."], "members": [{"member": "1.67% of the Ga sites (6.3×10²⁰ cm⁻³)", "note": "It takes the site Ga 4i, beside 6 O.", "r²SCAN": 0.0, "TASK": 0.0, "LAK": 0.0}, {"member": "4.17% of the Ga sites (1.6×10²¹ cm⁻³)", "note": "It takes the site Ga 4i, beside 6 O.", "HSE06": 0.0, "r²SCAN": 0.0, "TASK": 0.0, "LAK": 0.0}, {"member": "8.33% of the Ga sites (3.2×10²¹ cm⁻³)", "note": "It takes the site Ga 4i, beside 6 O.", "HSE06": 0.0, "r²SCAN": 0.0, "TASK": 0.0, "LAK": 0.0}], "agreement": {"margin": 0.15, "all methods": {"on_each_member's_sign": {"agree": 0, "disagree": 0, "too_close_to_tell": 3}, "on_each_pair's_order": {"agree": 0, "disagree": 0, "too_close_to_tell": 3}}, "TASK against r²SCAN": {"on_each_member's_sign": {"agree": 0, "disagree": 0, "too_close_to_tell": 3}, "on_each_pair's_order": {"agree": 0, "disagree": 0, "too_close_to_tell": 3}, "mean_difference": 0.0, "mean_absolute_difference_as_percent_of_the_mean_size": null, "mean_absolute_difference_in_changes_between_members_as_percent_of_their_mean_size": null}, "LAK against r²SCAN": {"on_each_member's_sign": {"agree": 0, "disagree": 0, "too_close_to_tell": 3}, "on_each_pair's_order": {"agree": 0, "disagree": 0, "too_close_to_tell": 3}, "mean_difference": 0.0, "mean_absolute_difference_as_percent_of_the_mean_size": null, "mean_absolute_difference_in_changes_between_members_as_percent_of_their_mean_size": null}, "HSE06 against r²SCAN": {"on_each_member's_sign": {"agree": 0, "disagree": 0, "too_close_to_tell": 2}, "on_each_pair's_order": {"agree": 0, "disagree": 0, "too_close_to_tell": 1}, "mean_difference": 0.0, "mean_absolute_difference_as_percent_of_the_mean_size": null, "mean_absolute_difference_in_changes_between_members_as_percent_of_their_mean_size": null}}}, {"quantity": "the gap between the cell's own filled and empty bands, at the undoped lattice, in eV", "methods_and_checks": ["Plane-wave PAW calculations in VASP 6.6.1 (our patched build) of ordered supercells with the undoped lattice, on r²SCAN's structures (with rVV10 in a layered host), with no spin–orbit coupling. Our own script unfolds their bands onto the host's. It's over the k-points that were run, and counts the dopant's own bands. It's negative where they overlap, and isn't given where the carriers are clearly free or a band is partly filled. "], "members": [{"member": "1.67% of the Ga sites (6.3×10²⁰ cm⁻³)", "note": "It takes the site Ga 4i, beside 6 O.", "r²SCAN": 3.031, "TASK": 4.124, "LAK": 3.313}, {"member": "4.17% of the Ga sites (1.6×10²¹ cm⁻³)", "note": "It takes the site Ga 4i, beside 6 O.", "HSE06": 4.305, "r²SCAN": 3.125, "TASK": 4.216, "LAK": 3.407}, {"member": "8.33% of the Ga sites (3.2×10²¹ cm⁻³)", "note": "It takes the site Ga 4i, beside 6 O.", "HSE06": 4.465, "r²SCAN": 3.293, "TASK": 4.38, "LAK": 3.578}], "agreement": {"margin": 0.01, "all methods": {"on_each_member's_sign": {"agree": 3, "disagree": 0}, "on_each_pair's_order": {"agree": 3, "disagree": 0}}, "TASK against r²SCAN": {"on_each_member's_sign": {"agree": 3, "disagree": 0}, "on_each_pair's_order": {"agree": 3, "disagree": 0}, "mean_difference": 1.09, "mean_absolute_difference_as_percent_of_the_mean_size": 34.6, "mean_absolute_difference_in_changes_between_members_as_percent_of_their_mean_size": 2.3}, "LAK against r²SCAN": {"on_each_member's_sign": {"agree": 3, "disagree": 0}, "on_each_pair's_order": {"agree": 3, "disagree": 0}, "mean_difference": 0.283, "mean_absolute_difference_as_percent_of_the_mean_size": 9.0, "mean_absolute_difference_in_changes_between_members_as_percent_of_their_mean_size": 1.1}, "HSE06 against r²SCAN": {"on_each_member's_sign": {"agree": 2, "disagree": 0}, "on_each_pair's_order": {"agree": 1, "disagree": 0}, "mean_difference": 1.18, "mean_absolute_difference_as_percent_of_the_mean_size": 36.6, "mean_absolute_difference_in_changes_between_members_as_percent_of_their_mean_size": 4.8}}}, {"quantity": "the change in the gap between the host's band edges, at the undoped lattice, in eV", "methods_and_checks": ["Plane-wave PAW calculations in VASP 6.6.1 (our patched build) of ordered supercells with the undoped lattice, on r²SCAN's structures (with rVV10 in a layered host), with no spin–orbit coupling. Our own script unfolds their bands onto the host's. None of these functionals has the carriers' dynamical screening, which narrows a real doped crystal's gap, and only the hybrid has part of their exchange. The gap's narrowing by carriers missed our check: for Si in β-Ga₂O₃ and Zn in GaAs, HSE06 gave only about 12% of that inferred from measurements, and the meta-GGAs about 5%. For 11 isovalent dopants in tetrahedral hosts and In₂O₃, HSE06's change of gap, with the lattice free, always had the measured sign, and a median error of 0.02 eV, or 18% (15 to 34% in the meta-GGAs). It missed our check on the differences between one host's dopants. The array's shape matters. For 147 dopants in two shapes of cell, scaled to one concentration, r²SCAN's change of gap differed by a median of 0.012 eV (28% of it), and for one in ten by over 0.04 eV, or more than its own size. The edges are the host's own, at a point 0.70 Å⁻¹ from Γ and at Γ, and each is the mean of any states that the dopant splits, at one k-point of the cell. Its own states, a split-off one or another valley may lie further into the gap."], "members": [{"member": "1.67% of the Ga sites (6.3×10²⁰ cm⁻³)", "note": "It takes the site Ga 4i, beside 6 O.", "r²SCAN": 0.069, "TASK": 0.066, "LAK": 0.07}, {"member": "4.17% of the Ga sites (1.6×10²¹ cm⁻³)", "note": "It takes the site Ga 4i, beside 6 O.", "HSE06": 0.161, "r²SCAN": 0.167, "TASK": 0.165, "LAK": 0.17}, {"member": "8.33% of the Ga sites (3.2×10²¹ cm⁻³)", "note": "It takes the site Ga 4i, beside 6 O.", "HSE06": 0.313, "r²SCAN": 0.328, "TASK": 0.32, "LAK": 0.332}], "agreement": {"margin": 0.01, "all methods": {"on_each_member's_sign": {"agree": 3, "disagree": 0}, "on_each_pair's_order": {"agree": 3, "disagree": 0}}, "TASK against r²SCAN": {"on_each_member's_sign": {"agree": 3, "disagree": 0}, "on_each_pair's_order": {"agree": 3, "disagree": 0}, "mean_difference": -0.00433, "mean_absolute_difference_as_percent_of_the_mean_size": 2.3, "mean_absolute_difference_in_changes_between_members_as_percent_of_their_mean_size": 2.3}, "LAK against r²SCAN": {"on_each_member's_sign": {"agree": 3, "disagree": 0}, "on_each_pair's_order": {"agree": 3, "disagree": 0}, "mean_difference": 0.00267, "mean_absolute_difference_as_percent_of_the_mean_size": 1.4, "mean_absolute_difference_in_changes_between_members_as_percent_of_their_mean_size": 1.2}, "HSE06 against r²SCAN": {"on_each_member's_sign": {"agree": 2, "disagree": 0}, "on_each_pair's_order": {"agree": 1, "disagree": 0}, "mean_difference": -0.0105, "mean_absolute_difference_as_percent_of_the_mean_size": 4.2, "mean_absolute_difference_in_changes_between_members_as_percent_of_their_mean_size": 5.6}}}, {"quantity": "the change in the gap once the lattice is free, in eV", "methods_and_checks": ["Plane-wave PAW calculations in VASP 6.6.1 (our patched build) of ordered supercells with the undoped lattice, on r²SCAN's structures (with rVV10 in a layered host), with no spin–orbit coupling. Our own script unfolds their bands onto the host's. None of these functionals has the carriers' dynamical screening, which narrows a real doped crystal's gap, and only the hybrid has part of their exchange. The gap's narrowing by carriers missed our check: for Si in β-Ga₂O₃ and Zn in GaAs, HSE06 gave only about 12% of that inferred from measurements, and the meta-GGAs about 5%. For 11 isovalent dopants in tetrahedral hosts and In₂O₃, HSE06's change of gap, with the lattice free, always had the measured sign, and a median error of 0.02 eV, or 18% (15 to 34% in the meta-GGAs). It missed our check on the differences between one host's dopants. The array's shape matters. For 147 dopants in two shapes of cell, scaled to one concentration, r²SCAN's change of gap differed by a median of 0.012 eV (28% of it), and for one in ten by over 0.04 eV, or more than its own size. The edges are the host's own, at a point 0.70 Å⁻¹ from Γ and at Γ, and each is the mean of any states that the dopant splits, at one k-point of the cell. Its own states, a split-off one or another valley may lie further into the gap. To that is added the undoped host's change of gap, in r²SCAN, under the strain that would free the doped cell."], "members": [{"member": "1.67% of the Ga sites (6.3×10²⁰ cm⁻³)", "note": "It takes the site Ga 4i, beside 6 O.", "r²SCAN": 0.005, "TASK": 0.002, "LAK": 0.006}, {"member": "4.17% of the Ga sites (1.6×10²¹ cm⁻³)", "note": "It takes the site Ga 4i, beside 6 O.", "HSE06": 0.004, "r²SCAN": 0.01, "TASK": 0.008, "LAK": 0.013}, {"member": "8.33% of the Ga sites (3.2×10²¹ cm⁻³)", "note": "It takes the site Ga 4i, beside 6 O.", "HSE06": 0.017, "r²SCAN": 0.032, "TASK": 0.024, "LAK": 0.036}], "agreement": {"margin": 0.01, "all methods": {"on_each_member's_sign": {"agree": 1, "disagree": 0, "too_close_to_tell": 2}, "on_each_pair's_order": {"agree": 2, "disagree": 0, "too_close_to_tell": 1}}, "TASK against r²SCAN": {"on_each_member's_sign": {"agree": 1, "disagree": 0, "too_close_to_tell": 2}, "on_each_pair's_order": {"agree": 2, "disagree": 0, "too_close_to_tell": 1}, "mean_difference": -0.00433, "mean_absolute_difference_as_percent_of_the_mean_size": 27.7, "mean_absolute_difference_in_changes_between_members_as_percent_of_their_mean_size": 22.2}, "LAK against r²SCAN": {"on_each_member's_sign": {"agree": 1, "disagree": 0, "too_close_to_tell": 2}, "on_each_pair's_order": {"agree": 2, "disagree": 0, "too_close_to_tell": 1}, "mean_difference": 0.00267, "mean_absolute_difference_as_percent_of_the_mean_size": 17.0, "mean_absolute_difference_in_changes_between_members_as_percent_of_their_mean_size": 11.1}, "HSE06 against r²SCAN": {"on_each_member's_sign": {"agree": 1, "disagree": 0, "too_close_to_tell": 1}, "on_each_pair's_order": {"agree": 1, "disagree": 0}, "mean_difference": -0.0105, "mean_absolute_difference_as_percent_of_the_mean_size": 50.0, "mean_absolute_difference_in_changes_between_members_as_percent_of_their_mean_size": 40.9}}}, {"quantity": "the lattice's mean linear strain over the dopants' density, in Å³", "methods_and_checks": ["r²SCAN in VASP 6.6.1 (our patched build): the stress of an ordered supercell, relaxed at the undoped lattice, over the host's stiffness. Against measured lattices, for 17 dopants in Si, Ge, diamond, GaAs, GaSb and two oxides, the median error in the strain over the dopants' density was 0.25 Å³, or 9%, with every sign right, which passed our check. In those oxides, Nb's in SrTiO₃ was 1% too large, and Sn's in In₂O₃ 37% too small. It has no layered host."], "members": [{"member": "1.67% of the Ga sites (6.3×10²⁰ cm⁻³)", "note": "It takes the site Ga 4i, beside 6 O.", "r²SCAN": 4.26}, {"member": "4.17% of the Ga sites (1.6×10²¹ cm⁻³)", "note": "It takes the site Ga 4i, beside 6 O.", "r²SCAN": 4.17}, {"member": "8.33% of the Ga sites (3.2×10²¹ cm⁻³)", "note": "It takes the site Ga 4i, beside 6 O.", "r²SCAN": 3.91}]}]}